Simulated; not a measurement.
{"formula": "Fe2C", "space_group": "P-31m", "property": "band gap", "method": {"name": "HSE06, without phonons or spin–orbit coupling", "program": "dft", "known_error": "In our tests HSE06 closed several narrow gaps, of up to 0.3 eV, and an optical one of 0.75 eV. A zero can also be false where the real crystal has a lower symmetry."}, "notes": ["The remaining notes are on the crystal's structure and ground state.", "r²SCAN puts the magnetic metals Cr, Fe and Co too low in energy beside many of their compounds, so one that has been made can seem unstable, most of all where that element is among its competing phases.", "r²SCAN can give a metal moments that are too large, or that the real one lacks, and can choose the wrong order."], "caution": "The crystal's structure or ground state is in some doubt; see the notes after the results.", "structure": {"cell": {"a": 4.842, "c": 4.214}, "sites": [["Fe", "6k", 0.342, 0, 0.244], ["C", "1a", 0, 0, 0], ["C", "2d", "1/3", "2/3", 0.5]], "relaxed_in": "r²SCAN", "starting_structure": "a calculated one from the Alexandria database"}, "values": {"band_gap_eV": 0.0}, "ground_state": {"method": "r²SCAN", "program": "dft", "energy_above_hull_meV_per_atom": 199, "band_gap_eV": 0.0, "magnetic_order": "ferromagnetic", "kind_of_order_is_decided_in_this_method": false}, "notes_on_the_results": {"notes": ["Neither spin has a gap at the Fermi level in HSE06.", "The remaining notes are on the crystal's structure and ground state.", "The magnetic order is undecided, since the lowest states are too close to rank with confidence."]}, "run_times": {"this_property": ["HSE06 single point with band energies (9 atoms, 252 k-points, bands at 8 k-points, spin-polarised): 52 s on 16 vCPUs (Intel Xeon).", "HSE06 single point (9 atoms, 252 k-points, spin-polarised): 49 s on 16 vCPUs (Intel Xeon).", "Together these used 27 vCPU-minutes."]}}